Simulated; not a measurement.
{"formula": "Sc6InS3", "space_group": "P2_1/m", "property": "orbital make-up of the electronic states", "method": {"name": "r²SCAN, with Löwdin's projections of the states", "program": "our DFT code", "known_error": "In our tests on 61 crystals, our DFT code and VASP agreed within 0.05 eV on a centre and 1 point on a share nine times in ten, but another choice of orbitals often changes a share by 10 to 60% of itself, and typically moves a centre by 0.1 eV, or by 0.3 for an early metal's d and 0.7 for a metal's p."}, "notes": ["Our DFT code projects the states on free atoms' orbitals, made orthogonal by Löwdin's method, and our own script averages over energy, so counts and shares are approximate.", "A shell's centre is the mean energy of the middle 80% of its filled states, over all its element's atoms, and its marks are the means around their 10% and 90% points. Its count includes its share of the bonds, so a formally empty shell has one too.", "Energies are from the Fermi level, and states are counted down to −17 eV. A shell may have gaps between its marks, so its centre is a mean and needn't be a level. Weight in a distant band can pull a mark far out, and the centre too.", "Densities of states are of both spins, and are converged to about 5%, except beside narrow peaks and in dips. Those at the Fermi level are averaged over about 0.1 eV, so beside a steep edge they take in its tail.", "The rest of the states lies in shells that aren't named, such as most elements' outer s, or in no orbital, as between the atoms. Most metals' empty p shells aren't projected on, so their neighbours' counts and shares take in part of that weight.", "The d shell of Sc is wide enough to take in part of the neighbours' states, so its weight in the filled states and at the Fermi level can be too high.", "These states are calculated without spin–orbit coupling, which would split In 5p."], "caution": "The crystal's structure or ground state is in some doubt; see the notes after the results.", "structure": {"cell": {"a": 10.609, "b": 3.551, "c": 11.287, "beta": 103.66}, "sites": [["Sc", "2e", 0.0284, 0.25, 0.1386], ["Sc", "2e", 0.1997, 0.25, 0.7455], ["Sc", "2e", 0.3153, 0.25, 0.2751], ["Sc", "2e", 0.4169, 0.25, 0.594], ["Sc", "2e", 0.6845, 0.25, 0.9668], ["Sc", "2e", 0.8733, 0.25, 0.5413], ["In", "2e", 0.551, 0.25, 0.1765], ["S", "2e", 0.1378, 0.25, 0.9531], ["S", "2e", 0.6458, 0.25, 0.5657], ["S", "2e", 0.9673, 0.25, 0.3497]], "relaxed_in": "r²SCAN", "starting_structure": "a calculated one from the Alexandria database"}, "values": {"filled_shells": {"Sc 3d": {"electrons_per_atom": 2.0, "centre_eV": -2.02, "lower_mark_eV": -7.1, "upper_mark_eV": -0.2}, "In 5s": {"electrons_per_atom": 1.3, "centre_eV": -5.54, "lower_mark_eV": -7.0, "upper_mark_eV": -3.5}, "In 5p": {"electrons_per_atom": 2.7, "centre_eV": -1.7, "lower_mark_eV": -4.3, "upper_mark_eV": -0.6}, "S 3p": {"electrons_per_atom": 4.7, "centre_eV": -5.41, "lower_mark_eV": -6.5, "upper_mark_eV": -4.5}}, "states_at_the_fermi_level_per_eV_per_atom": 0.57, "mean_states_per_eV_per_atom_in_ranges_from_the_fermi_level": {"−1.5 to 0 eV": 0.69, "−0.3 to 0 eV": 0.66, "0 to 0.3 eV": 0.58, "0 to 1.5 eV": 0.72}, "shares_at_the_fermi_level_percent": {"Sc 3d": 83, "In 5p": 4, "S 3p": 2, "the rest": 11}, "states_at_the_fermi_level_per_eV_per_atom_of_its_element": {"Sc 3d": 0.78, "In 5s": 0.017, "In 5p": 0.23, "S 3p": 0.036}}, "ground_state": {"method": "r²SCAN", "program": "our DFT code", "energy_above_hull_meV_per_atom": 94, "magnetic_order": "antiferromagnetic", "kind_of_order_is_decided_in_this_method": false}, "notes_on_the_results": {"notes": ["Within 1.5 eV of the Fermi level the density of states, per eV and atom and averaged over about 0.1 eV, is highest (1.00) at the upper end of that range. Within 1.5 eV of the Fermi level it is lowest (0.22) at the lower end of that range.", "The remaining notes are on the crystal's structure and ground state.", "The magnetic order is undecided, since the lowest states are too close to rank with confidence. DFT often gives a metal weak moments that the real one lacks, so this one's may not be real."]}, "run_times": {"this_property": ["Our DFT code, r²SCAN single point with density of states (40 atoms, 90 k-points, 380-point k-mesh for the density of states, spin-polarised): 7.5 min on 16 vCPUs (AMD EPYC)."]}}